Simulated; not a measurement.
{"step": "cyclo[CH(O)CH2CH2CHCHCH2CH2CH]* → cod* + O*", "abbreviations": {"cod": "1,5-cyclooctadiene, C8H12"}, "face": "Pt(111)", "about": "Part of a network of reactions for the thermal atomic layer deposition of Pt on itself. The slab was cut from the crystal at rev-vdW-DF2's lattice (a = 3.954 Å), and is 6.8 Å thick, with its lowest 50% of atoms held. In rev-vdW-DF2's tests of this slab with Cl, CO and an adatom, a finer k-mesh than the energies' moved an energy of adsorption by up to 0.02 eV (1.5%), a wider cell (where the site was the same) by 0.03 eV (1.7%), and more held layers by 0.04 eV (2.7%), where the percentages are of those energies' mean size.", "method": "Plane-wave PAW DFT in our DFT code. rev-vdW-DF2 made the structures and vibrations, from starts that learned potentials proposed, and r²SCAN+rVV10, optB88-vdW and RPBE are single points on those structures. optB88-vdW is close kin to rev-vdW-DF2, so their agreement shows little, and RPBE has no dispersion, so it binds large fragments too weakly. A star marks what is adsorbed. Each fragment is alone in its cell on a clean face, where a film that grows is crowded and rough. Energies are electronic, with no zero-point energy unless they say so. The slab is Pt76, with its lowest 38 atoms held, in a cell of 1.29 nm² by 25 Å, with a dipole correction. Its k-mesh is 2×2 shifted for structures and 3×3 shifted for energies, which are extrapolated from a Gaussian smearing of 0.2 eV. Each energy had a search for lower electronic states. rev-vdW-DF2's also tested for a magnet, and the other methods have spin only where it found one. Wavenumbers are with the slab held still, so by the reduced mass the stretch of a bond to one of its atoms is too low, by up to about half where that atom is much the lighter. Reactants and products are each at their lowest found, and apart, from runs that aren't among those timed here. Atoms count as bonded within 1.22 times the sum of their covalent radii plus 0.1 Å, and hollows of different stacking aren't told apart.", "search": "The learned potential PET-MAD began 18 scans and 40 guesses with the bonds half made, and refined the lowest, which it also tried at 24 other places. Another learned potential climbed from 32 copies of the lowest tops. DFT tried 3 of the lowest paths, and a lower one may exist. Moves between sites and conformers are taken to be faster than the step. One calculator jumped between all these structures, which is the likely cause of any warning on its trajectory's energy.", "known_errors": ["Against 15 barriers of small molecules on Ru, Rh, Ir and NiAl, derived from measurements (three are those of functionals that match molecular beams, one of them RPBE), the mean absolute error was 0.41 eV (46% of the mean size) in rev-vdW-DF2, 0.50 (55%) in r²SCAN+rVV10, 0.35 (39%) in optB88-vdW and 0.16 (18%) in RPBE. On average rev-vdW-DF2 put the 7 from the gas 0.56 eV (77%) too low, the 5 splittings on the surface 0.29 eV (31%) too low and the 3 recombinations 0.28 eV (22%) too high. In rev-vdW-DF2, 29 differences between them of over 0.2 eV (0.87 on average) were 58% off, and 86% had the right sign. So rev-vdW-DF2 missed our pass mark (0.2 eV and 25%, with differences under 50% off and 85% right in sign). RPBE met it. Trends between faces are barely tested. No measured case had a halogen, a precursor or a large ligand, or was on Mo or a silicide.", "A random 162 steps were searched again on PET-MAD alone, about three times as hard and from another seed. In rev-vdW-DF2 its top was over 0.1 eV lower (about 14% of a typical barrier) in 24, and that much higher in 11. Only 10 of the lower ones were converged saddles that lead to the products, and those were at most 0.5 eV lower.", "As a test of the program alone, VASP made r²SCAN+rVV10 single points on the same structures for 1099 steps of smaller fragments without spin. Its barriers differed from our DFT code's by a mean 0.004 eV (0.6% of their mean size), and by at most 0.03."], "outcome": "The top is a saddle that was converged on DFT's forces, with a negative curvature along its mode. DFT relaxations from its two sides gave the structures before and after it. Those could stop at 0.05 eV/Å, so either may be a shelf and no true minimum.", "top_above_the_reactants_eV": {"rev-vdW-DF2": 0.99, "r²SCAN+rVV10": 1.0, "optB88-vdW": 0.97, "RPBE": 1.05, "range": "0.08 eV, 8% of their mean size (0.03 eV without RPBE)"}, "reaction_energy_eV": {"rev-vdW-DF2": -0.25, "r²SCAN+rVV10": -0.37, "optB88-vdW": -0.24, "RPBE": -0.23, "range": "0.14 eV, 51% of their mean size (0.13 eV without RPBE)", "signs": "agree"}, "rates": {"about": "By transition-state theory, at kT/h over the highest in free energy of the top and the two sides, with no tunnelling, diffusion or count of equivalent paths. Where two fragments meet, a constant is per site, and is to be multiplied by both coverages. The adsorbate's atoms vibrate harmonically on a rigid slab, with imaginary modes and those under 50 cm⁻¹ raised to that, which understates the entropy of what is loosely bound.", "°C": [200, 300, 400], "forward": {"rev-vdW-DF2_zero_point_change_to_the_top_eV": 0.0, "rev-vdW-DF2_prefactor_over_the_top_at_300_°C_per_s": "1.6e+13", "log10_rate_constant_per_s": {"rev-vdW-DF2": [2.5, 4.4, 5.8], "r²SCAN+rVV10": [2.5, 4.4, 5.8], "optB88-vdW": [2.8, 4.7, 6.0], "RPBE": [1.9, 4.0, 5.4], "range": [0.9, 0.7, 0.6], "range_without_RPBE": [0.3, 0.3, 0.2]}}, "backward": {"rev-vdW-DF2_zero_point_change_to_the_top_eV": -0.01, "rev-vdW-DF2_prefactor_over_the_top_at_300_°C_per_s": "6.9e+12", "log10_rate_constant_per_s": {"rev-vdW-DF2": [-0.3, 2.0, 3.7], "r²SCAN+rVV10": [-1.6, 1.0, 2.7], "optB88-vdW": [0.0, 2.3, 3.9], "RPBE": [-0.7, 1.7, 3.4], "range": [1.6, 1.3, 1.2], "range_without_RPBE": [1.6, 1.3, 1.2]}}}, "in_rev-vdW-DF2": {"apart": {"cyclo[CH(O)CH2CH2CHCHCH2CH2CH]*": "O to 1 Pt; C to 1 Pt (×3)", "cod*": "C to 1 Pt (×4)", "O*": "O to 3 Pt"}, "along_the_path": {"before": {"eV_against_the_top_on_the_structures_mesh": -0.84, "parting_O1–C2_Å": 1.44, "bonded": "O to 2 Pt; C to 1 Pt (×3)"}, "top": {"eV_against_the_top_on_the_structures_mesh": 0.0, "parting_O1–C2_Å": 2.06, "bonded": "O to 3 Pt; C to 1 Pt (×3)"}, "after": {"eV_against_the_top_on_the_structures_mesh": -0.95, "parting_O1–C2_Å": 3.38, "bonded": "O to 3 Pt; C to 1 Pt (×4)"}}, "at_the_top": {"bonds_to_the_slab_Å": {"O1–Pt(s)": [2.05, 2.1, 2.29], "C4–Pt(s)": [2.17], "C12–Pt(s)": [2.11], "C14–Pt(s)": [2.13]}, "own_bonds_Å": {"C2–C4": 1.45, "C4–C6": 1.53, "C6–C9": 1.54, "C9–C12": 1.51, "C12–C14": 1.5, "C14–C16": 1.52, "C2–C19": 1.49, "C16–C19": 1.54}, "bader_charge_e": -0.36, "bader_charges_e": {"O1": -0.74, "C2": 0.08, "C4": -0.07, "C6": 0.04, "C9": 0.05, "C12": -0.04, "C14": -0.05, "C16": 0.06, "C19": 0.06}, "work_function_eV": {"clean": 5.95, "with_it": 4.58}, "d_band_centre_of_the_bonded_atoms_when_clean_eV": -2.18, "largest_move_of_a_slab_atom_Å": 0.41, "wavenumbers_cm-1": "413i 88 97 133 201 212 231 236 280 318 325 372 403 433 490 530 594 630 679 739 764 812 827 832 863 928 965 976 983 1003 1026 1062 1114 1145 1162 1177 1193 1216 1233 1256 1277 1298 1314 1329 1343 1347 1369 1407 1412 1420 1437 2805 2845 2870 2882 2895 2907 2910 2912 2964 2973 2992 3049", "structure_Å": "O1 0.00 0.00 1.27; C2 0.91 1.14 2.72; H3 1.71 0.39 2.66; C4 1.29 2.46 2.26; H5 2.40 2.49 2.21; C6 0.81 3.71 3.00; H7 1.30 3.71 3.99; H8 1.24 4.57 2.47; C9 -0.69 3.99 3.22; H10 -0.99 3.60 4.21; H11 -0.81 5.08 3.29; C12 -1.73 3.46 2.25; H13 -2.68 4.00 2.43; C14 -2.01 1.99 2.22; H15 -3.10 1.85 2.11; C16 -1.59 1.05 3.34; H17 -2.19 1.33 4.23; H18 -1.94 0.04 3.06; C19 -0.11 0.94 3.78; H20 0.10 1.68 4.57; H21 0.03 -0.05 4.24; Pt(s) -0.84 -1.73 0.04; Pt(s) -1.35 1.29 0.31; Pt(s) 1.56 0.00 -0.06; Pt(s) 1.09 2.77 0.12; Pt(s) -1.48 3.99 0.22"}}, "run_times": ["a search for a fragment's poses with the learned potential PET-MAD (97 atoms): 681 s on 16 vCPUs (AMD EPYC).", "a search for a step's saddles with the learned potential PET-MAD (97 atoms): 1,204 s on 16 vCPUs (AMD EPYC).", "rev-vdW-DF2 search for a saddle and its ends in our DFT code, with the learned potential PET-MAD choosing the steps (97 atoms): 3,295 s on 16 vCPUs (Intel Xeon).", "rev-vdW-DF2 relaxation of a slab in our DFT code (76 atoms): 85 s on 16 vCPUs (Intel Xeon).", "rev-vdW-DF2 single point on a slab in our DFT code, with a search for lower electronic states, 3 runs (76 to 97 atoms): 26 to 523 s each on 16 vCPUs (AMD EPYC).", "r²SCAN+rVV10 single point on a slab in our DFT code, with a search for lower electronic states, 2 runs (76 to 97 atoms): 201 to 217 s each on 16 vCPUs (AMD EPYC).", "optB88-vdW single point on a slab in our DFT code, with a search for lower electronic states, 2 runs (76 to 97 atoms): 101 to 106 s each on 16 vCPUs (AMD EPYC).", "RPBE single point on a slab in our DFT code, with a search for lower electronic states, 2 runs (76 to 97 atoms): 88 to 127 s each on 16 vCPUs (Intel Xeon).", "searches for saddles and their ends with a learned potential, and not DFT (97 atoms): 13 s on one shared H100.", "rev-vdW-DF2 force constants of an adsorbate by finite differences in our DFT code, 4 runs (97 atoms): 703 to 2,007 s each on 16 vCPUs (AMD EPYC, Intel Xeon)."]}